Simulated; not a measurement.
{"formula": "CuZn2InS4", "space_group": "I-42m", "property": "surface energy and band edges", "of": {"face": "(1 0 1)", "termination": "half a plane of Cu, with S at 0.53 Å beneath it as cut"}, "method": {"name": "r²SCAN on a slab, with HSE06 for the band edges that are marked so", "program": "dft", "known_error": "In our tests on ten faces, ionisation energies were on average 0.4 eV off in HSE06 and 0.8 in r²SCAN, and up to 1.1 and 1.7 too low (MgO), and seven faces' affinities 0.3 and 0.4 eV off on average, and up to 0.9 and 1.2; the surface energy is untested."}, "notes": ["The cut leaves half of one plane on each side, and a face that ends in a whole plane can have very different values.", "The cut breaks 6.0 Cu–S (2.30 Å) and 6.0 Zn–S (2.34 Å) bonds per nm², for the two new faces together.", "The slab is bare and stoichiometric. A learned potential (PET-OMat) chose its cut and starting positions, from which r²SCAN relaxed it, with its middle held. A reconstruction may have been missed.", "The remaining notes are on the crystal's structure and ground state.", "r²SCAN puts Cu's and Ag's filled d levels too high, so such a compound's gap is typically 0.6 to 1.1 eV too narrow, and can close."], "values": {"surface_energy_J_per_m2": 0.6, "ionisation_energy_eV": 5.57, "electron_affinity_eV": 4.38, "ionisation_energy_hse06_eV": 6.18, "electron_affinity_hse06_eV": 4.14, "gap_at_face_eV": 1.19, "tensile_surface_stress_averaged_over_directions_N_per_m": -0.3, "outer_atoms_move_out_from_slab_middle_A": {"Cu": -0.86}}, "structure": {"cell": {"a": 5.454, "c": 10.958}, "sites": [["Cu", "2a", 0, 0, 0], ["Zn", "4d", 0, 0.5, 0.25], ["In", "2b", 0, 0, 0.5], ["S", "8i", 0.2362, 0.2362, 0.1286]], "relaxed_in": "r²SCAN", "starting_structure": "a calculated one from the Materials Project", "slab": {"atoms": 80, "thickness_A": 24.4, "surface_cell": {"a": 5.45, "b": 12.24, "gamma": 90.0}}}, "ground_state": {"method": "r²SCAN", "program": "dft", "energy_above_hull_meV_per_atom": 5, "magnetic_order": "none"}, "run_times": {"this_property": ["The learned potential PET-OMat, first guess at the structure, which DFT may not use (8 atoms): 14 s on 4 vCPUs (AMD EPYC).", "The learned potential PET-OMat, screening and relaxations of candidate slabs, 3 runs (at most 128 atoms): from 56 s (1 face) to 9.2 min (13 faces) on 16 vCPUs, summing to 11 min.", "r²SCAN single point, 4 runs (cell with vacuum): from 17 s (40 atoms, 9 k-points) to 53 s (80 atoms, 8 k-points) on 16 vCPUs (AMD EPYC), summing to 1.9 min.", "r²SCAN single point, 9 runs: from 5 s (8 atoms, 63 k-points) to 49 s (24 atoms, 9 k-points, cell with vacuum) on 4 vCPUs, summing to 3.6 min.", "r²SCAN relaxation in a fixed cell (24 atoms, 9 k-points, cell with vacuum, 4 steps): 29 s on 4 vCPUs (AMD EPYC 9R45).", "r²SCAN relaxation in a fixed cell, 5 runs (cell with vacuum): from 12 s (24 atoms, 9 k-points, 4 steps) to 54 s (80 atoms, 6 k-points, 4 steps) on 16 vCPUs (AMD EPYC), summing to 2.3 min.", "r²SCAN single point with band energies, 3 runs (cell with vacuum): from 28 s (40 atoms, 9 k-points, bands at 13 k-points) to 2.4 min (80 atoms, 8 k-points, bands at 18 k-points) on 16 vCPUs (AMD EPYC), summing to 3.5 min.", "r²SCAN single point with band energies, 2 runs (8 atoms, bands at 1 k-point): 9 s (5×5×5 k-mesh) and 9 s (75 k-points) on 4 vCPUs (AMD EPYC).", "HSE06 single point (8 atoms, 5×5×5 k-mesh): 31 s on 16 vCPUs (Intel Xeon).", "HSE06 single point, 3 runs (cell with vacuum): from 2.7 min (24 atoms, 4 k-points) to 11 min (48 atoms, 3 k-points) on 16 vCPUs (AMD EPYC), summing to 17 min.", "Together these used 10 vCPU-hours.", "These runs were for 3 cuts of its faces together."]}}